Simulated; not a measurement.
{"formula": "MgSn(BO3)2", "space_group": "R-3", "property": "point defect", "of": {"defect": "B vacancy"}, "method": {"name": "HSE06 supercell at one k-point, with the atoms held where r²SCAN left them after a search in PBEsol, and corrected for its size", "program": "VASP 6.6.1, with our DFT code for the band gap and the permittivities, and pydefect 0.10.1 for the correction", "known_error": "This sort of defect wasn't checked systematically, but donors' levels deeper than 0.1 eV were 0.3 eV from measured ones on average, and anion vacancies' 0.5 eV."}, "notes": ["Charges from +3 to −3 were calculated, in a supercell of 110 atoms whose images lie 10.3 Å apart. There, at one mean-value k-point, away from Γ, VASP relaxed 36 defect structures with PBEsol, and then, with r²SCAN, the best at each charge that the defect held. A relaxation stops, often at its first step in the second functional, once it is predicted to gain under 4 meV more in the first or 8 meV in the second, and that gain is counted. One that runs out of steps may have up to 50 meV left. The size correction (after Kumagai and Oba) uses a static permittivity of 7.4 to 8.4 by axis.", "VASP then ran HSE06 on seven of the defect's structures and on the perfect cell, with the atoms held. Those are the states that were stable in r²SCAN or might become so, and the hybrid hasn't tested any other charge. The valence-band top is the perfect cell's highest level, moved by r²SCAN's step from its k-point to the true top, and the gap of 5.8 eV is HSE06's by our DFT code. These values leave out spin–orbit coupling, which hardly changes the ground state's gap.", "At a charge of −1 or above, the vacancy's holes can bond the anions around it in many ways. So further starting structures brought those anions together, or moved one towards the empty site. The most promising new structures, if any, were also relaxed in r²SCAN, and count where it finds them clearly lower. A still lower one isn't ruled out.", "Only the nearest neighbours are listed, so longer bonds may be left out.", "The remaining notes are on the crystal's structure and ground state.", "The gap in r²SCAN is typically 20 to 30% too narrow, by our tests."], "caution": "Some of these results are doubtful; see the notes after them.", "structure": {"cell": {"a": 4.715, "c": 14.937}, "sites": [["Mg", "3a", 0, 0, 0], ["Sn", "3b", 0, 0, 0.5], ["B", "6c", 0, 0, 0.248], ["O", "18f", 0.0024, 0.2932, 0.2485]], "relaxed_in": "r²SCAN", "starting_structure": "a calculated one from the Materials Project"}, "values": {"host_band_gap_eV": 5.84, "stable_charges": [2, 1, 0, -1, -2, -3], "transition_levels": [{"charges": "+2/+1", "above_valence_band_eV": 1.03, "below_conduction_band_eV": 4.81}, {"charges": "+1/0", "above_valence_band_eV": 2.97, "below_conduction_band_eV": 2.88}, {"charges": "0/-1", "above_valence_band_eV": 3.06, "below_conduction_band_eV": 2.78}, {"charges": "-1/-2", "above_valence_band_eV": 3.74, "below_conduction_band_eV": 2.1}, {"charges": "-2/-3", "above_valence_band_eV": 4.21, "below_conduction_band_eV": 1.63}]}, "ground_state": {"method": "r²SCAN", "program": "our DFT code", "energy_above_hull_meV_per_atom": 0, "magnetic_order": "none"}, "notes_on_the_results": {"notes": ["A hybrid can put a charge's structures and spins in another order than r²SCAN does, and tends to favour bonds between anions. So any other one that r²SCAN had relaxed was to be repeated too, if by r²SCAN's differences of energy it would come within 0.2 eV of being stable in HSE06, or within 0.8 eV where it has more such bonds than r²SCAN's choice. That added one run, at a charge of −1. For the charge of −1, a state with one more such bond and no unpaired electron lies 0.08 eV below the first one that HSE06 ran, and takes its place. r²SCAN had put it 0.28 eV above its own choice.", "As the Fermi level rises through the gap, the defect's charge goes from +2 to +1, then 0, then −1, then −2, then −3. (+2/+1) lies 1.03 eV above the valence-band top and 4.81 eV below the conduction-band bottom. (+1/0) lies 2.97 eV above the valence-band top and 2.88 eV below the conduction-band bottom. (0/−1) lies 3.06 eV above the valence-band top and 2.78 eV below the conduction-band bottom. (−1/−2) lies 3.74 eV above the valence-band top and 2.10 eV below the conduction-band bottom. (−2/−3) lies 4.21 eV above the valence-band top and 1.63 eV below the conduction-band bottom.", "At a charge of −3, its 3 nearest O (at first 1.38 Å away) move about 0.25 Å outwards. At a charge of −2, with one unpaired electron and 89% of the atoms' spin on two O, its 3 nearest O (at first 1.38 Å away) move about 0.15 Å outwards. At a charge of −1, its 3 nearest O (at first 1.38 Å away) move by up to 0.3 Å outwards and 0.4 Å inwards, and two O have formed a bond of 1.48 Å. At a charge of 0, with one unpaired electron and 74% of the atoms' spin on one O, its 3 nearest O (at first 1.38 Å away) move by up to 0.2 Å outwards and 0.6 Å inwards, and two O have formed a bond of 1.46 Å. At a charge of +1, one O atom nearby moves 1.3 Å, into the empty site, and then has 2 O at 1.43 to 1.46 Å. At a charge of +2, with one unpaired electron and 95% of the atoms' spin on three O, one O atom nearby moves 1.3 Å, into the empty site, and then has 2 O at 1.35 Å.", "At a charge of +2, HSE06 leaves a force of 1.2 eV/Å, net of any in the perfect cell, on an atom, so that state might gain up to some tenths of an eV by relaxing.", "The charge 0 is stable by only 0.04 eV, which is within this method's error, so it may not be stable at all. HSE06 often makes so wide a gap too narrow, by a few tenths of an eV or, in the widest, by over 2 eV, so levels may lie further from one edge or both than is given, and one just inside the true gap may be missed."]}, "run_times": {"this_property": ["Our DFT code, r²SCAN single point (10 atoms, 100 k-points): 6 s on 4 vCPUs (AMD EPYC).", "Our DFT code, HSE06 single point with band energies (10 atoms, 4×4×4 k-mesh, bands at 1 k-point): 15 s on 16 vCPUs (AMD EPYC).", "Our DFT code, r²SCAN single point with band energies (10 atoms, 200 k-points, bands at 4 k-points): 8 s on 4 vCPUs (AMD EPYC).", "Our DFT code, r²SCAN DFPT Γ-point phonons, permittivity and Born charges with their ground state (10 atoms, 100 k-points, further k-points of its own for the field's response): 16 s on 16 vCPUs (AMD EPYC).", "pydefect, finite-size charge corrections, 45 runs: 2 to 5 s each on 4 vCPUs, summing to 2.1 min.", "Its runs, timed or not, include those on the perfect crystal, and the semilocal search for the defect's structures."]}}